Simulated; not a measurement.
{"formula": "CoNi3Ge2", "space_group": "P-1", "property": "magnetic ground state among collinear orders", "method": {"name": "r²SCAN", "program": "dft", "known_error": "On metals of V to Ni other than oxides and halides in our tests, it told rightly whether a magnet has a net moment or is an antiferromagnet in 82 of 96, made strong magnets' net moments 14% too large on average, and gave moments to 13 of 22 that have no magnetic order. Its competing phases and elements may have used any of our builds. Put on one zero, their energies agreed within 0.13 meV per atom in nine of ten, but about one magnetic run in fifty ended in another state."}, "notes": ["The moments are spins alone, and a site's is that within a sphere whose radius is about 0.4 of its atom's shortest bond.", "A label such as Ni1 counts that element's sites, in the structure's order.", "r²SCAN puts the magnetic metals Cr, Fe and Co too low in energy beside many of their compounds, so one that has been made can seem unstable, most of all where that element is among its competing phases.", "Plain r²SCAN's moments in the antiferromagnetic metals that we tested were about right where the measured ones are large, but 1 to 2 μB too high where those are about 2 μB or less. Plain r²SCAN also gives moments, small or large, to many metals that have no magnetic order."], "caution": "Some of these results are doubtful; see the notes after them.", "structure": {"cell": {"a": 4.955, "b": 4.998, "c": 6.468, "alpha": 71.43, "beta": 71.64, "gamma": 88.39}, "sites": [["Co", "2i", 0.2376, 0.0022, 0.4971], ["Ni", "2i", 0.1351, 0.3847, 0.1528], ["Ni", "2i", 0.247, 0.4992, 0.5029], ["Ni", "2i", 0.3702, 0.1226, 0.8377], ["Ge", "2i", 0.1116, 0.8559, 0.2146], ["Ge", "2i", 0.3915, 0.6482, 0.7725]], "relaxed_in": "r²SCAN", "starting_structure": "a calculated one from the Alexandria database"}, "values": {"magnetic_order": "antiferromagnetic", "kind_of_order_is_decided_in_this_method": true, "net_moment_μB_per_formula_unit": 0.0, "site_moments_μB": {"Co": [1.26, -1.26], "Ni1": [0.03, -0.03]}, "list_of_orders_from_another_structure_or_filling": [{"order": "parallel spins", "energy_meV_per_magnetic_atom": 0}, {"order": "spins opposed in none of the Co–Co pairs at 2.43 Å, all at 4.98 Å and half at 6.51 Å", "energy_meV_per_magnetic_atom": 3.3}, {"order": "spins opposed in none of the Co–Co pairs at 2.43 Å, none at 4.98 Å and all at 6.51 Å", "energy_meV_per_magnetic_atom": 4.0}, {"order": "the ground state's order (spins opposed in half of the Co–Co pairs at 2.43 Å, all at 4.98 Å and half at 6.51 Å)", "energy_meV_per_magnetic_atom": 18.8}, {"order": "spins opposed in all of the Co–Co pairs at 2.43 Å, all at 4.98 Å and half at 6.51 Å (0.7 μB on Co)", "energy_meV_per_magnetic_atom": 155}]}, "ground_state": {"method": "r²SCAN", "program": "dft", "energy_above_hull_meV_per_atom": 81}, "notes_on_the_results": {"notes": ["By their coarse meshes of k-points, the list's energies can be several meV off.", "The runs in the list of orders had another structure, spin state or filling of the orbitals than the ground state, so their energies don't measure the coupling of its spins.", "The crystal's relaxation began in space group Ibam with 12 atoms in the primitive cell, and didn't keep that symmetry.", "Spins are parallel out to 2.34 Å, and opposed in all of the Co–Co pairs at 2.61 Å. The spins form (1 −1 0) layers 1.6 to 1.8 Å apart, two up and two down.", "This is the lowest state found from ten collinear starts. The list's distances and energies, per Co, are from rougher runs with fewer k-points, on the structure to which parallel spins first relaxed. With the two compared states relaxed and with the full k-points, this state lies 10.9 meV per Co below parallel spins. The list leaves out further states, from +23 up.", "This order ends lower than in the list, after a relaxation that strains the crystal by up to 7.2% and shifts atoms by up to 0.29 Å.", "Parallel spins gain 55 meV per Co by a distortion that changes the crystal's symmetry, to which an opposed order led, and the comparison allows for that."]}}